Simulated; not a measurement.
{"material": "CuZn(110) on Mo₂C(110) (ζ-Fe₂N structure)", "family": "metal films on conducting carbides and nitrides", "design": {"metal": "CuZn(110)", "substrate": "Mo2C(110)"}, "interface": "CuZn(110) on Mo₂C(110) (ζ-Fe₂N structure)", "metal_structure": "caesium chloride", "model": "A clean film on a clean face, at 0 K. It is strained to a common cell with at least six of its atoms to a layer, and never to a smaller one or a multiple of that, even where the two lattices match, so it usually meets the face at many different sites. The work of adhesion is the work to part them, or twice the metal's surface energy if that is less. The contact angle follows from it by the Young–Dupré equation.", "method": "r²SCAN+rVV10 with PAW at 450 eV, in the DFT code. The learned potential PET-MAD searched for the face's reconstruction and the film's placing, and DFT relaxed the lowest that it found, with the ceramic's lower half held and the film's outer layers rigid. There is no dipole correction. Each material's crystal and surface energy, and an insulator's band edges, were calculated once beforehand, and aren't among this design's timed runs.", "check_against_measurements": {"summary": "The work of adhesion was compared with published wetting, mostly read at second hand (Samsonov 1980, Xiao 1996, Nicholas 1998, Frage 2002, and others). Nearly all is of liquid drops, whose works were divided by 0.78, the median ratio of the liquids' measured tensions to the calculated surface energies. Only six pairs on these crystals were scored, too few for a verdict. Changes between Ag, Cu, Co and Ni on TiN were 0.89 J/m² off, against 1.68 for predicting none. The one change of substrate was 2.7 J/m² off, against a single doubtful angle for Co on ZrN, so the least change is supported only for a change of metal. On TiN and TiC, Ag, Cu, Co and Sn came out 0.5 to 1.2 J/m² too high. Pairs that reacted in the laboratory or were disputed were left out, though some are allowed here, such as Co on TiC. The angle was not scored, and the height is unchecked. Those six are all on the rock salt structure. Two that were found later, Cu on Mo₂C and Ag on Ti₂SnC, were missed by 0.1 and 0.2 J/m². The second was calculated to wet fully, so its value is just twice silver's surface energy. The other structures are unchecked, as are films of Sb, Bi and compounds.", "properties": {"work of adhesion": {"bar": "missed, with an error in a change of 1.30 J/m² where at most 0.45 was allowed, on 4 independent changes where 8 were needed", "least_change_taken_as_resolved": "1.5 J/m²"}}}, "warnings": ["The film is perfectly ordered, and none of its elements is let gather at a face. Its contact angle is only formal."], "work_of_adhesion_J_per_m2": 3.2, "work_to_part_J_per_m2": 3.2, "work_to_part_before_sides_relax_J_per_m2": 3.89, "work_to_part_by_PET_MAD_J_per_m2": 2.64, "given_back_as_sides_relax_J_per_m2": {"film": 0.34, "ceramic": 0.35}, "contact_angle_degrees": 10, "metal_surface_energy_J_per_m2": 1.61, "ceramic_surface_energy_mean_of_both_faces_J_per_m2": 3.33, "first_layer_above_highest_ceramic_atom_angstrom": 1.86, "first_layer_to_nearest_ceramic_atom": {"Cu–Mo": {"least_angstrom": 2.43, "mean_angstrom": 2.57, "film_atoms": 10, "film_atoms_near_the_least": 9, "near_means_within_angstrom": 0.35}, "Cu–C": {"least_angstrom": 2.88, "mean_angstrom": 3.46, "film_atoms": 10, "film_atoms_near_the_least": 2, "near_means_within_angstrom": 0.35}, "Zn–Mo": {"least_angstrom": 2.59, "mean_angstrom": 2.76, "film_atoms": 10, "film_atoms_near_the_least": 9, "near_means_within_angstrom": 0.35}, "Zn–C": {"least_angstrom": 2.31, "mean_angstrom": 3.01, "film_atoms": 10, "film_atoms_near_the_least": 2, "near_means_within_angstrom": 0.35}}, "in_the_top_angstrom_of_a_cell_of_the_bare_face": "4 Mo and 2 C", "area_angstrom2": 119.5, "film_principal_strains": [0.0498, -0.047], "angle_as_laid_between_film_shortest_in_plane_bond_and_face_shortest_repeat_degrees": 0.0, "k_mesh": [5, 1, 1], "crystals": ["Mo₂C is indexed in Pbcn, with a = 4.718 Å, b = 6.040 Å, c = 5.197 Å, as DFT relaxed it. It started from the Materials Project's entry mp-1552, which PET-MAD relaxed first.", "CuZn is indexed in Pm-3m, with a = 2.906 Å, as DFT relaxed it. It started from the Crystallography Open Database's entry 9008814, which PET-MAD relaxed first."], "structure_relaxed_by_PET_MAD": {"cell_angstrom": [[0.0, 5.197, 0.0], [-22.993, 0.0, 0.0], [0.0, 0.0, 29.231]], "elements": ["Mo", "Mo", "Mo", "Mo", "Mo", "Mo", "Mo", "Mo", "Mo", "Mo", "Mo", "Mo", "C", "C", "C", "C", "C", "C", "C", "C", "C", "C", "C", "C", "Mo", "Mo", "Mo", "Mo", "Mo", "Mo", "Mo", "Mo", "Mo", "Mo", "Mo", "Mo", "Mo", "Mo", "Mo", "Mo", "Mo", "Mo", "Mo", "Mo", "Mo", "Mo", "Mo", "Mo", "C", "C", "C", "C", "C", "C", "C", "C", "C", "C", "C", "C", "Mo", "Mo", "Mo", "Mo", "Mo", "Mo", "Mo", "Mo", "Mo", "Mo", "Mo", "Mo", "Mo", "Mo", "Mo", "Mo", "Mo", "Mo", "Mo", "Mo", "Mo", "Mo", "Mo", "Mo", "C", "C", "C", "C", "C", "C", "C", "C", "C", "C", "C", "C", "Mo", "Mo", "Mo", "Mo", "Mo", "Mo", "Mo", "Mo", "Mo", "Mo", "Mo", "Mo", "Zn", "Zn", "Zn", "Zn", "Zn", "Zn", "Zn", "Zn", "Zn", "Zn", "Cu", "Cu", "Cu", "Cu", "Cu", "Cu", "Cu", "Cu", "Cu", "Cu", "Zn", "Zn", "Zn", "Zn", "Zn", "Zn", "Zn", "Zn", "Zn", "Zn", "Cu", "Cu", "Cu", "Cu", "Cu", "Cu", "Cu", "Cu", "Cu", "Cu", "Zn", "Zn", "Zn", "Zn", "Zn", "Zn", "Zn", "Zn", "Zn", "Zn", "Cu", "Cu", "Cu", "Cu", "Cu", "Cu", "Cu", "Cu", "Cu", "Cu", "Zn", "Zn", "Zn", "Zn", "Zn", "Zn", "Zn", "Zn", "Zn", "Zn", "Cu", "Cu", "Cu", "Cu", "Cu", "Cu", "Cu", "Cu", "Cu", "Cu"], "positions_angstrom": [[-3.366, 2.209, 5.5], [-11.03, 2.209, 5.5], [-18.694, 2.209, 5.5], [-7.199, 0.388, 5.5], [-14.864, 0.388, 5.5], [-22.528, 0.388, 5.5], [-0.824, 3.112, 6.356], [-8.489, 3.112, 6.356], [-16.153, 3.112, 6.356], [-4.656, 4.683, 6.356], [-12.32, 4.683, 6.356], [-19.985, 4.683, 6.356], [-2.696, 4.009, 5.951], [-10.36, 4.009, 5.951], [-18.025, 4.009, 5.951], [-6.528, 3.788, 5.952], [-14.193, 3.788, 5.952], [-21.857, 3.788, 5.952], [-0.053, 1.306, 7.166], [-7.717, 1.306, 7.166], [-15.382, 1.306, 7.166], [-3.885, 1.293, 7.166], [-11.549, 1.293, 7.166], [-19.214, 1.293, 7.166], [-1.97, 0.374, 7.127], [-9.634, 0.374, 7.127], [-17.299, 0.374, 7.127], [-5.802, 2.224, 7.127], [-13.467, 2.224, 7.127], [-21.131, 2.224, 7.127], [-6.932, 4.766, 8.102], [-14.597, 4.766, 8.102], [-22.261, 4.766, 8.102], [-3.101, 3.03, 8.102], [-10.766, 3.03, 8.102], [-18.43, 3.03, 8.102], [-0.57, 2.206, 8.992], [-8.235, 2.206, 8.992], [-15.899, 2.206, 8.992], [-4.404, 0.393, 8.992], [-12.068, 0.393, 8.992], [-19.732, 0.393, 8.992], [-5.556, 3.013, 9.909], [-13.221, 3.013, 9.909], [-20.885, 3.013, 9.909], [-1.724, 4.783, 9.909], [-9.388, 4.783, 9.909], [-17.053, 4.783, 9.909], [-7.485, 3.898, 9.95], [-15.149, 3.898, 9.95], [-22.814, 3.898, 9.95], [-3.652, 3.898, 9.95], [-11.317, 3.898, 9.95], [-18.981, 3.898, 9.95], [-4.812, 1.298, 10.862], [-12.489, 1.302, 10.866], [-20.15, 1.299, 10.855], [-0.982, 1.303, 10.864], [-8.642, 1.308, 10.841], [-16.306, 1.306, 10.855], [-6.732, 0.396, 10.921], [-14.408, 0.395, 10.926], [-22.076, 0.396, 10.915], [-2.904, 2.196, 10.918], [-10.576, 2.19, 10.89], [-18.234, 2.189, 10.892], [-4.053, 4.803, 11.819], [-11.738, 4.797, 11.805], [-19.394, 4.803, 11.803], [-0.226, 3.001, 11.828], [-7.883, 2.993, 11.812], [-15.557, 2.999, 11.825], [-5.312, 2.186, 12.721], [-13.001, 2.195, 12.718], [-20.674, 2.179, 12.7], [-1.463, 0.396, 12.719], [-9.121, 0.406, 12.676], [-16.794, 0.409, 12.713], [-6.448, 4.836, 13.668], [-14.144, 4.832, 13.728], [-21.783, 4.818, 13.685], [-2.616, 2.967, 13.65], [-10.291, 3.002, 13.635], [-17.946, 2.956, 13.6], [-4.535, 3.907, 13.68], [-12.228, 3.927, 13.671], [-19.877, 3.896, 13.636], [-0.683, 3.837, 13.717], [-8.347, 3.881, 13.672], [-16.046, 3.885, 13.719], [-1.906, 1.366, 14.649], [-9.55, 1.371, 14.584], [-17.233, 1.374, 14.647], [-5.725, 1.251, 14.683], [-13.412, 1.256, 14.705], [-21.063, 1.267, 14.639], [-22.947, 2.13, 14.765], [-7.6, 2.154, 14.639], [-15.3, 2.157, 14.656], [-3.774, 0.438, 14.621], [-11.438, 0.495, 14.491], [-19.104, 0.433, 14.564], [-1.17, 4.872, 15.42], [-8.906, 4.868, 15.384], [-16.644, 4.851, 15.441], [-4.939, 2.932, 15.443], [-12.537, 2.892, 15.415], [-20.145, 2.878, 15.384], [-2.88, 1.617, 17.074], [-0.629, 3.294, 17.427], [-5.268, 5.366, 17.041], [-9.85, 2.3, 16.592], [-7.307, 3.579, 17.136], [-11.962, 0.619, 17.211], [-16.659, 2.688, 17.223], [-14.4, 4.074, 17.006], [-18.916, 1.312, 17.278], [-21.37, 5.065, 16.583], [-3.047, 4.203, 17.245], [-0.484, 0.789, 17.639], [-5.095, 2.654, 17.867], [-9.762, 4.672, 17.72], [-7.649, 1.065, 17.441], [-11.945, 3.279, 17.772], [-16.595, 5.366, 17.844], [-14.412, 1.469, 17.318], [-18.906, 4.0, 17.402], [-21.342, 2.385, 17.621], [-3.955, 3.617, 19.671], [-1.761, 5.016, 19.507], [-6.442, 1.905, 19.624], [-10.94, 4.112, 19.75], [-8.609, 5.609, 19.642], [-13.273, 2.417, 19.57], [-17.914, 4.571, 19.658], [-15.438, 1.036, 19.681], [-20.063, 3.048, 19.572], [-22.415, 1.548, 19.673], [-1.781, 2.389, 19.463], [-22.369, 4.166, 19.485], [-4.061, 0.973, 19.498], [-8.668, 3.014, 19.421], [-6.311, 4.544, 19.375], [-10.893, 1.505, 19.435], [-15.555, 3.625, 19.517], [-13.274, 5.032, 19.3], [-17.767, 1.974, 19.492], [-20.178, 5.648, 19.398], [-2.677, 1.441, 21.676], [-0.378, 3.0, 21.676], [-4.976, 5.079, 21.676], [-9.575, 1.961, 21.676], [-7.276, 3.52, 21.676], [-11.874, 0.402, 21.676], [-16.473, 2.481, 21.676], [-14.174, 4.04, 21.676], [-18.772, 0.921, 21.676], [-21.072, 4.56, 21.676], [-2.677, 4.04, 21.676], [-0.378, 0.402, 21.676], [-4.976, 2.481, 21.676], [-9.575, 4.56, 21.676], [-7.276, 0.921, 21.676], [-11.874, 3.0, 21.676], [-16.473, 5.079, 21.676], [-14.174, 1.441, 21.676], [-18.772, 3.52, 21.676], [-21.072, 1.961, 21.676], [-3.827, 3.26, 23.731], [-1.527, 4.82, 23.731], [-6.126, 1.701, 23.731], [-10.725, 3.78, 23.731], [-8.425, 5.339, 23.731], [-13.024, 2.221, 23.731], [-17.623, 4.3, 23.731], [-15.323, 0.662, 23.731], [-19.922, 2.74, 23.731], [-22.221, 1.181, 23.731], [-1.527, 2.221, 23.731], [-22.221, 3.78, 23.731], [-3.827, 0.662, 23.731], [-8.425, 2.74, 23.731], [-6.126, 4.3, 23.731], [-10.725, 1.181, 23.731], [-15.323, 3.26, 23.731], [-13.024, 4.82, 23.731], [-17.623, 1.701, 23.731], [-19.922, 5.339, 23.731]]}, "structure_relaxed_by_DFT": {"cell_angstrom": [[0.0, 5.197, 0.0], [-22.993, 0.0, 0.0], [0.0, 0.0, 29.231]], "elements": ["Mo", "Mo", "Mo", "Mo", "Mo", "Mo", "Mo", "Mo", "Mo", "Mo", "Mo", "Mo", "C", "C", "C", "C", "C", "C", "C", "C", "C", "C", "C", "C", "Mo", "Mo", "Mo", "Mo", "Mo", "Mo", "Mo", "Mo", "Mo", "Mo", "Mo", "Mo", "Mo", "Mo", "Mo", "Mo", "Mo", "Mo", "Mo", "Mo", "Mo", "Mo", "Mo", "Mo", "C", "C", "C", "C", "C", "C", "C", "C", "C", "C", "C", "C", "Mo", "Mo", "Mo", "Mo", "Mo", "Mo", "Mo", "Mo", "Mo", "Mo", "Mo", "Mo", "Mo", "Mo", "Mo", "Mo", "Mo", "Mo", "Mo", "Mo", "Mo", "Mo", "Mo", "Mo", "C", "C", "C", "C", "C", "C", "C", "C", "C", "C", "C", "C", "Mo", "Mo", "Mo", "Mo", "Mo", "Mo", "Mo", "Mo", "Mo", "Mo", "Mo", "Mo", "Zn", "Zn", "Zn", "Zn", "Zn", "Zn", "Zn", "Zn", "Zn", "Zn", "Cu", "Cu", "Cu", "Cu", "Cu", "Cu", "Cu", "Cu", "Cu", "Cu", "Zn", "Zn", "Zn", "Zn", "Zn", "Zn", "Zn", "Zn", "Zn", "Zn", "Cu", "Cu", "Cu", "Cu", "Cu", "Cu", "Cu", "Cu", "Cu", "Cu", "Zn", "Zn", "Zn", "Zn", "Zn", "Zn", "Zn", "Zn", "Zn", "Zn", "Cu", "Cu", "Cu", "Cu", "Cu", "Cu", "Cu", "Cu", "Cu", "Cu", "Zn", "Zn", "Zn", "Zn", "Zn", "Zn", "Zn", "Zn", "Zn", "Zn", "Cu", "Cu", "Cu", "Cu", "Cu", "Cu", "Cu", "Cu", "Cu", "Cu"], "positions_angstrom": [[-3.366, 2.209, 5.5], [-11.03, 2.209, 5.5], [-18.694, 2.209, 5.5], [-7.199, 0.388, 5.5], [-14.864, 0.388, 5.5], [-22.528, 0.388, 5.5], [-0.824, 3.112, 6.356], [-8.489, 3.112, 6.356], [-16.153, 3.112, 6.356], [-4.656, 4.683, 6.356], [-12.32, 4.683, 6.356], [-19.985, 4.683, 6.356], [-2.696, 4.009, 5.951], [-10.36, 4.009, 5.951], [-18.025, 4.009, 5.951], [-6.528, 3.788, 5.952], [-14.193, 3.788, 5.952], [-21.857, 3.788, 5.952], [-0.053, 1.306, 7.166], [-7.717, 1.306, 7.166], [-15.382, 1.306, 7.166], [-3.885, 1.293, 7.166], [-11.549, 1.293, 7.166], [-19.214, 1.293, 7.166], [-1.97, 0.374, 7.127], [-9.634, 0.374, 7.127], [-17.299, 0.374, 7.127], [-5.802, 2.224, 7.127], [-13.467, 2.224, 7.127], [-21.131, 2.224, 7.127], [-6.932, 4.766, 8.102], [-14.597, 4.766, 8.102], [-22.261, 4.766, 8.102], [-3.101, 3.03, 8.102], [-10.766, 3.03, 8.102], [-18.43, 3.03, 8.102], [-0.57, 2.206, 8.992], [-8.235, 2.206, 8.992], [-15.899, 2.206, 8.992], [-4.404, 0.393, 8.992], [-12.068, 0.393, 8.992], [-19.732, 0.393, 8.992], [-5.556, 3.013, 9.909], [-13.221, 3.013, 9.909], [-20.885, 3.013, 9.909], [-1.724, 4.783, 9.909], [-9.388, 4.783, 9.909], [-17.053, 4.783, 9.909], [-7.485, 3.898, 9.95], [-15.149, 3.898, 9.95], [-22.814, 3.898, 9.95], [-3.652, 3.898, 9.95], [-11.317, 3.898, 9.95], [-18.981, 3.898, 9.95], [-4.805, 1.292, 10.877], [-12.476, 1.297, 10.873], [-20.146, 1.292, 10.87], [-0.975, 1.311, 10.876], [-8.639, 1.314, 10.858], [-16.304, 1.314, 10.87], [-6.737, 0.425, 10.886], [-14.41, 0.42, 10.891], [-22.08, 0.419, 10.892], [-2.907, 2.176, 10.887], [-10.581, 2.178, 10.884], [-18.243, 2.169, 10.88], [-4.06, 4.78, 11.813], [-11.739, 4.785, 11.805], [-19.387, 4.787, 11.798], [-0.23, 3.021, 11.828], [-7.888, 3.014, 11.802], [-15.558, 3.018, 11.821], [-5.347, 2.188, 12.715], [-13.026, 2.202, 12.714], [-20.705, 2.192, 12.697], [-1.496, 0.408, 12.713], [-9.176, 0.407, 12.676], [-16.827, 0.407, 12.701], [-6.495, 4.83, 13.604], [-14.196, 4.811, 13.691], [-21.826, 4.817, 13.649], [-2.667, 2.982, 13.603], [-10.336, 2.99, 13.6], [-17.994, 2.948, 13.546], [-4.578, 3.928, 13.685], [-12.257, 3.927, 13.686], [-19.908, 3.922, 13.633], [-0.737, 3.849, 13.72], [-8.397, 3.863, 13.65], [-16.1, 3.858, 13.705], [-1.968, 1.361, 14.584], [-9.615, 1.348, 14.576], [-17.304, 1.351, 14.6], [-5.795, 1.262, 14.637], [-13.48, 1.269, 14.62], [-21.127, 1.285, 14.601], [-23.009, 2.166, 14.771], [-7.676, 2.15, 14.642], [-15.377, 2.157, 14.689], [-3.848, 0.45, 14.65], [-11.502, 0.481, 14.541], [-19.178, 0.444, 14.611], [-1.202, 4.902, 15.395], [-8.862, 4.871, 15.35], [-16.636, 4.849, 15.409], [-5.002, 2.931, 15.425], [-12.615, 2.882, 15.404], [-20.208, 2.902, 15.355], [-2.914, 1.619, 17.081], [-0.699, 3.319, 17.383], [-5.322, 5.388, 17.024], [-9.898, 2.323, 16.648], [-7.356, 3.59, 17.125], [-12.097, 0.74, 17.204], [-16.726, 2.794, 17.214], [-14.428, 4.215, 16.967], [-18.99, 1.456, 17.276], [-21.429, 4.975, 16.666], [-3.116, 4.191, 17.11], [-0.489, 0.834, 17.567], [-5.133, 2.682, 17.834], [-9.862, 4.801, 17.645], [-7.671, 1.083, 17.365], [-12.016, 3.42, 17.71], [-16.652, 5.476, 17.787], [-14.492, 1.612, 17.298], [-18.894, 4.176, 17.183], [-21.432, 2.337, 17.536], [-3.964, 3.664, 19.584], [-1.797, 5.042, 19.391], [-6.493, 1.927, 19.556], [-10.949, 4.135, 19.691], [-8.629, 5.625, 19.561], [-13.29, 2.462, 19.498], [-17.94, 4.552, 19.556], [-15.446, 1.078, 19.607], [-20.077, 3.073, 19.42], [-22.438, 1.572, 19.614], [-1.807, 2.416, 19.416], [-22.386, 4.203, 19.379], [-4.102, 1.021, 19.451], [-8.719, 3.031, 19.285], [-6.338, 4.562, 19.317], [-10.912, 1.545, 19.343], [-15.562, 3.678, 19.421], [-13.275, 5.086, 19.294], [-17.796, 1.962, 19.461], [-20.201, 5.672, 19.325], [-2.667, 1.414, 21.584], [-0.367, 2.973, 21.584], [-4.966, 5.052, 21.584], [-9.565, 1.934, 21.584], [-7.265, 3.493, 21.584], [-11.864, 0.374, 21.584], [-16.463, 2.453, 21.584], [-14.163, 4.012, 21.584], [-18.762, 0.894, 21.584], [-21.061, 4.532, 21.584], [-2.667, 4.012, 21.584], [-0.367, 0.374, 21.584], [-4.966, 2.453, 21.584], [-9.565, 4.532, 21.584], [-7.265, 0.894, 21.584], [-11.864, 2.973, 21.584], [-16.463, 5.052, 21.584], [-14.163, 1.414, 21.584], [-18.762, 3.493, 21.584], [-21.061, 1.934, 21.584], [-3.816, 3.233, 23.639], [-1.517, 4.792, 23.639], [-6.116, 1.674, 23.639], [-10.714, 3.753, 23.639], [-8.415, 5.312, 23.639], [-13.014, 2.193, 23.639], [-17.612, 4.272, 23.639], [-15.313, 0.634, 23.639], [-19.912, 2.713, 23.639], [-22.211, 1.154, 23.639], [-1.517, 2.193, 23.639], [-22.211, 3.753, 23.639], [-3.816, 0.634, 23.639], [-8.415, 2.713, 23.639], [-6.116, 4.272, 23.639], [-10.714, 1.154, 23.639], [-15.313, 3.233, 23.639], [-13.014, 4.792, 23.639], [-17.612, 1.674, 23.639], [-19.912, 5.312, 23.639]]}, "run_times": ["search of a film's placings with PET-MAD (188 atoms): 337 s on 16 vCPUs (AMD EPYC).", "r²SCAN+rVV10 relaxation of a slab, 5 runs (80 to 188 atoms): 131 to 1,413 s each on 16 vCPUs (AMD EPYC, Intel Xeon)."]}